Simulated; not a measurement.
{"formula": "LiAc3Cr2O9", "space_group": "C2", "property": "orbital make-up of the electronic states", "method": {"name": "r²SCAN+U (U = 1 eV on Cr), with Löwdin's projections of the states", "program": "our DFT code", "known_error": "In our tests on eleven compounds of Cr to Ni, VASP's U, which acts on other orbitals than our DFT code's, gave the d states 1 to 9 points more of the valence edge, in one made the lowest empty state another band's, and moved the d states' centre up by up to 0.4 eV and the anion's p down by up to 0.6 in the five where those were compared, while another choice of orbitals often changes a share by 10 to 60% of itself."}, "notes": ["Our DFT code projects the states on free atoms' orbitals, made orthogonal by Löwdin's method, and our own script averages over energy, so counts and shares are approximate.", "A shell's centre is the mean energy of the middle 80% of its filled states, over all its element's atoms, and its marks are the means around their 10% and 90% points. Its count includes its share of the bonds, so a formally empty shell has one too.", "What a shell has below the lowest energy that is counted, as in the 2s bands of N, O and F, is left out, so its count can be short.", "Energies are from the valence-band top, and states are counted down to −12 eV. A shell may have gaps between its marks, so its centre is a mean and needn't be a level. Weight in a distant band can pull a mark far out, and the centre too.", "The U lowers the filled states of the shell that it acts on and raises the empty ones, so these figures depend on its size.", "The shares of the highest filled and the lowest empty state are means over any states that are degenerate with them. Those within 0.3 eV can differ, since a flatter band nearby can outweigh that state.", "The rest of the states lies in shells that aren't named, such as most elements' outer s, or in no orbital, as between the atoms. Most metals' empty p shells aren't projected on, so their neighbours' counts and shares take in part of that weight.", "The d shell of Ac is wide enough to take in part of the neighbours' states, so its weight in the filled states can be too high.", "The f shell of Ac is empty in the free atom, so its count is mixed in from other states, and its weight in the filled states depends much on the projection.", "The values leave out spin–orbit coupling.", "The remaining notes are on the crystal's structure and ground state.", "r²SCAN+U can choose the wrong magnetic order, or give one to a crystal that really has none.", "With a U, an order of the d orbitals can distort a crystal far more than it really does."], "caution": "The crystal's structure or ground state is in some doubt; see the notes after the results.", "structure": {"cell": {"a": 9.53, "b": 5.569, "c": 6.799, "beta": 90.92}, "sites": [["Li", "2a", 0, 0, 0], ["Cr", "4c", 0.1685, 0.5007, 0.6728], ["Ac", "2b", 0, 0.9976, 0.5], ["Ac", "4c", 0.1656, 0.5054, 0.1595], ["O", "2b", 0, 0.4964, 0.5], ["O", "4c", 0.0869, 0.27, 0.8243], ["O", "4c", 0.0885, 0.748, 0.826], ["O", "4c", 0.172, 0.012, 0.1794], ["O", "4c", 0.2453, 0.7381, 0.4917]], "relaxed_in": "r²SCAN+U (U = 1 eV on Cr)", "starting_structure": "a calculated one from the Alexandria database"}, "values": {"filled_shells": {"Cr 3d": {"electrons_per_atom": 3.9, "centre_eV": -3.12, "lower_mark_eV": -5.0, "upper_mark_eV": -0.2}, "Ac 6d": {"electrons_per_atom": 1.0, "centre_eV": -3.21, "lower_mark_eV": -4.9, "upper_mark_eV": -1.1}, "Ac 5f": {"electrons_per_atom": 0.4, "centre_eV": -2.73, "lower_mark_eV": -4.9, "upper_mark_eV": -1.0}, "O 2p": {"electrons_per_atom": 4.8, "centre_eV": -2.7, "lower_mark_eV": -4.8, "upper_mark_eV": -1.0}}, "shares_within_0.3_eV_of_the_valence_band_top_percent": {"Cr 3d": 49, "O 2p": 43, "Ac 6d": 4, "Ac 5f": 1, "the rest": 3}, "shares_within_0.3_eV_of_the_conduction_band_bottom_percent": {"Cr 3d": 66, "O 2p": 26, "Ac 6d": 4, "Ac 5f": 1, "the rest": 3}, "shares_of_the_highest_filled_state_percent": {"Cr 3d": 47, "O 2p": 45, "Ac 6d": 3, "Ac 5f": 2, "the rest": 3}, "shares_of_the_lowest_empty_state_percent": {"Cr 3d": 68, "O 2p": 23, "Ac 6d": 5, "Ac 5f": 1, "the rest": 3}}, "ground_state": {"method": "r²SCAN+U", "program": "our DFT code", "energy_above_hull_meV_per_atom": 0, "magnetic_order": "antiferromagnetic"}, "notes_on_the_results": {"notes": ["The remaining notes are on the crystal's structure and ground state.", "The crystal's relaxation began in space group P-3m1 with 15 atoms in the primitive cell, and didn't keep that symmetry.", "The electrons with a U may settle in several states, and this is the lowest that a search found in this cell.", "In our tests on oxides of tetravalent or pentavalent Cr, so narrow a gap in r²SCAN with a U was typically a quarter of HSE06's. So it may be several times too narrow, though the only one that we could set against measurement was too wide."]}, "run_times": {"this_property": ["Our DFT code, r²SCAN+U single point with density of states (30 atoms, 96 k-points, 539-point k-mesh for the density of states, spin-polarised): 12 min on 16 vCPUs (Intel Xeon)."]}}